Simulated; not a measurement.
{"formula": "Lu2Te3", "space_group": "Fddd", "property": "orbital make-up of the electronic states", "method": {"name": "r²SCAN+rVV10, with Löwdin's projections of the states", "program": "our DFT code", "known_error": "In our tests on 61 crystals, our DFT code and VASP agreed within 0.05 eV on a centre and 1 point on a share nine times in ten, but another choice of orbitals often changes a share by 10 to 60% of itself, and typically moves a centre by 0.1 eV, or by 0.3 for an early metal's d and 0.7 for a metal's p."}, "notes": ["Our DFT code projects the states on free atoms' orbitals, made orthogonal by Löwdin's method, and our own script averages over energy, so counts and shares are approximate.", "A shell's centre is the mean energy of the middle 80% of its filled states, over all its element's atoms, and its marks are the means around their 10% and 90% points. Its count includes its share of the bonds, so a formally empty shell has one too.", "Energies are from the valence-band top, and states are counted down to −12 eV, or −17 for Lu 5d, Te 5s and Te 5p. A shell may have gaps between its marks, so its centre is a mean and needn't be a level. Weight in a distant band can pull a mark far out, and the centre too.", "The shares of the highest filled and the lowest empty state are means over any states that are degenerate with them. Those within 0.3 eV can differ, since a flatter band nearby can outweigh that state.", "The rest of the states lies in shells that aren't named, such as most elements' outer s, or in no orbital, as between the atoms. Most metals' empty p shells aren't projected on, so their neighbours' counts and shares take in part of that weight.", "The d shell of Lu is wide enough to take in part of the neighbours' states, so its weight in the filled states can be too high.", "r²SCAN puts Lu's filled 4f levels too high, so their centre is too shallow.", "These states are calculated without spin–orbit coupling, which would split Lu 4f and Te 5p, and could mix or swap the make-up of the band edges.", "The remaining notes are on the crystal's structure and ground state.", "The ground state's band edges weren't searched for again with spin–orbit coupling, so its gap with that may be too wide. The ground state's two gaps alone don't show whether spin–orbit coupling has inverted the bands.", "Without spin–orbit coupling, a narrow gap in r²SCAN+rVV10 of a compound of Sb, Te, Hg or Tl can be too wide as well as too narrow.", "With spin–orbit coupling a gap in r²SCAN+rVV10 is usually too narrow, unless the bands are inverted, so it needn't be nearer the real one than the gap without."], "values": {"filled_shells": {"Lu 5d": {"electrons_per_atom": 2.0, "centre_eV": null, "lower_mark_eV": null, "upper_mark_eV": -1.3}, "Lu 4f": {"electrons_per_atom": 14.0, "centre_eV": -5.23, "lower_mark_eV": -5.3, "upper_mark_eV": -5.1}, "Te 5s": {"electrons_per_atom": 1.7, "centre_eV": -10.78, "lower_mark_eV": -11.3, "upper_mark_eV": -9.3}, "Te 5p": {"electrons_per_atom": 4.5, "centre_eV": -2.32, "lower_mark_eV": -3.9, "upper_mark_eV": -1.0}}, "shares_within_0.3_eV_of_the_valence_band_top_percent": {"Te 5p": 92, "Lu 5d": 6, "Lu 4f": 1, "the rest": 1}, "shares_within_0.3_eV_of_the_conduction_band_bottom_percent": {"Lu 5d": 88, "Te 5p": 7, "the rest": 5}, "shares_of_the_highest_filled_state_percent": {"Te 5p": 97, "Lu 4f": 1, "the rest": 1}, "shares_of_the_lowest_empty_state_percent": {"Lu 5d": 91, "Te 5p": 4, "the rest": 5}}, "structure": {"origin_choice": 2, "cell": {"a": 8.504, "b": 12.015, "c": 25.457}, "sites": [["Lu", "16g", 0.125, 0.125, 0.0424], ["Lu", "16g", 0.125, 0.125, 0.3751], ["Te", "16e", 0.3784, 0.125, 0.125], ["Te", "32h", 0.1247, 0.3754, 0.2082]], "relaxed_in": "r²SCAN+rVV10", "starting_structure": "a calculated one from the Materials Project"}, "ground_state": {"method": "r²SCAN+rVV10", "program": "our DFT code", "energy_above_hull_meV_per_atom": 0, "magnetic_order": "none"}, "notes_on_the_results": {"notes": ["Part of Lu 5d lies far down, among the s bands, which pull its lower mark down to −10.5 eV, and can pull its centre too, which comes out at −3.29 eV, so neither is given as a value."]}, "run_times": {"this_property": ["Our DFT code, r²SCAN+rVV10 single point with density of states (20 atoms, 5×5×5 k-mesh, 9×9×9 k-mesh for the density of states): 4.9 min on 16 vCPUs (AMD EPYC)."]}}